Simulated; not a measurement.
{"formula": "BaSr2AlO", "space_group": "P4/mmm", "property": "relaxed structure and formation energy", "method": {"name": "r²SCAN+rVV10", "program": "dft"}, "notes": ["A learned potential took the relaxation's first steps, and DFT finished it. No distortion of lower symmetry was looked for, except any that an order of spins or orbitals brings, so the crystal may be unstable against one.", "The hull is built from a list of measured and predicted phases of these elements, in the same method. Most of those were relaxed by a learned potential and then loosely by DFT, which in a few left the potential's cell as it was.", "The states at the Fermi level are averaged over about 0.1 eV.", "The formation energy is relative to bcc Ba, fcc Sr (ferromagnetic in r²SCAN+rVV10, unlike the real metal; the moments lower that metal by about 8 meV per Sr atom), fcc Al and O₂ molecules.", "Our list of phases has no other structure of this formula, so none was compared.", "r²SCAN+rVV10 can give a metal moments that are too large, or that the real one lacks, and can choose the wrong order."], "caution": "Some of these results are doubtful; see the notes after them.", "structure": {"cell": {"a": 5.139, "c": 5.48}, "sites": [["Ba", "1a", 0, 0, 0], ["Sr", "2e", 0, 0.5, 0.5], ["Al", "1c", 0.5, 0.5, 0], ["O", "1b", 0, 0, 0.5]], "relaxed_in": "r²SCAN+rVV10", "before_relaxation": {"source": "a calculated one from the Alexandria database", "space_group": "P4/mmm", "cell": {"a": 5.18, "c": 5.553}, "sites": [["Ba", "1a", 0, 0, 0], ["Sr", "2e", 0, 0.5, 0.5], ["Al", "1c", 0.5, 0.5, 0], ["O", "1b", 0, 0, 0.5]]}}, "values": {"formation_energy_eV_per_atom": -1.271, "energy_above_hull_meV_per_atom": 58, "cohesive_energy_eV_per_atom": 3.81, "band_gap_eV": 0.0, "states_at_fermi_level_per_eV_per_atom": 0.46, "unenhanced_sommerfeld_coefficient_mJ_per_K2_per_mol_of_atoms": 1.08, "density_g_per_cm3": 4.08, "volume_Å3_per_atom": 28.95, "magnetic_order": "antiferromagnetic", "kind_of_order_is_decided_in_this_method": true, "net_moment_μB_per_formula_unit": 0.0, "dimensions_of_bonding": 3, "is_polar": false, "nearest_neighbours_Å": {"Sr–O": 2.57, "Ba–O": 2.74, "Ba–Al": 3.63}, "neighbours": {"Ba": "2 O at 2.74 Å (180° apart) and 4 Al at 3.63 Å", "Sr": "2 O at 2.57 Å (180° apart), 4 Sr at 3.63 Å, 4 Ba at 3.76 Å and 4 Al at 3.76 Å", "Al": "4 Ba at 3.63 Å and 8 Sr at 3.76 Å [cuboctahedron]", "O": "4 Sr at 2.57 Å and 2 Ba at 2.74 Å [OSr₄Ba₂ octahedron]"}, "lowest_mixture_of_other_formulas": [{"formula": "SrO", "space_group": "Fm-3m", "share_of_atoms": 0.4, "formation_energy_eV_per_atom": -3.043, "structure_is_from": "the Materials Project"}, {"formula": "Ba4Al5", "space_group": "P6_3/mmc", "share_of_atoms": 0.36, "formation_energy_eV_per_atom": -0.304, "structure_is_from": "the Materials Project"}, {"formula": "BaSr17", "space_group": "C2/m", "share_of_atoms": 0.207, "formation_energy_eV_per_atom": -0.011, "structure_is_by_analogy": true}, {"formula": "Ba13Sr2", "space_group": "P-1", "share_of_atoms": 0.033, "formation_energy_eV_per_atom": -0.021, "structure_is_from": "Alexandria"}], "energy_above_that_mixture_meV_per_atom": 58}, "notes_on_the_results": {"notes": ["In its magnetic order, a distortion strains the crystal by up to 0.8%, which is averaged out in the structure that is given."], "on_the_method": {"known_error": "On compounds with a large volume per atom in our tests, it missed measured formation enthalpies by 0.06 eV per atom and volumes by 1.7% on average. Its competing phases and elements may have used any of our builds. Put on one zero, their energies agreed within 0.13 meV per atom in nine of ten, but about one magnetic run in fifty ended in another state."}}, "run_times": {"relaxation_and_ground_state": ["The learned potential PET-MAD, first guess at the structure, which DFT may not use (5 atoms): 14 s on 4 vCPUs (Intel Xeon).", "r²SCAN+rVV10 single point, 9 runs: from 8 s (5 atoms, 250 k-points, light settings) to 34 s (5 atoms, 768 k-points, spin-polarised) on 4 vCPUs (Intel Xeon), summing to 2.7 min.", "r²SCAN+rVV10 single point, 5 runs (spin-polarised): from 4 s (10 atoms, 128 k-points, light settings) to 33 s (20 atoms, 64 k-points, light settings) on 16 vCPUs, summing to 65 s.", "r²SCAN+rVV10 relaxation, 4 runs (spin-polarised): from 10 s (5 atoms, 250 k-points, 5 steps) to 38 s (20 atoms, 192 k-points, 3 steps) on 16 vCPUs, summing to 94 s.", "r²SCAN+rVV10 single point with band energies (20 atoms, 192 k-points, bands at 114 k-points, spin-polarised): 84 s on 16 vCPUs (AMD EPYC).", "Together these used 77 vCPU-minutes."]}}